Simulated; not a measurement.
{"property": "hyperfine couplings of a paramagnetic defect, as ESR and ENDOR would see them", "host": "wurtzite ZnO", "formula": "ZnO", "defect": "vanadium (V, which isn't a vacancy) on a site of Zn", "symbol": "V_Zn", "charge": 2, "spin_S": "1/2", "method": "Every coupling is calculated by DFT, and not measured, in the plane-wave PAW program VASP 6.6.1 (a patched build), with the tensors as in Szász, Hornos, Marsman and Gali (Phys. Rev. B 88, 075202). Each is under its method's name: the screened hybrid HSE06; DD-PBE0, an unscreened hybrid with a share of 1/ε∞ = 0.229 of exact exchange (with ε∞ from r²SCAN in our DFT code); the meta-GGA r²SCAN; or the GGA PBEsol. With less exact exchange a trapped carrier tends to spread further. The cell has 140 sites, on r²SCAN's lattice from our DFT code, with the Γ point alone, a cutoff of 400 eV and the PAW files O, V_pv and Zn_GW. The starting structure and the spin came from an earlier search over sites, shapes and spins, in r²SCAN and HSE06 in our DFT code. HSE06 relaxed it at that spin, aiming at forces under 0.05 eV/Å. Each method was then made self-consistent at that one structure and spin, from HSE06's orbitals. To show the one k-point's error, which is probably smaller in the hybrids, PBEsol was also run on a 2×2×2 Monkhorst–Pack mesh. The contact term includes VASP's perturbative term for the core's polarisation at O and V, which VASP finds with a GGA's potential in every method. It leaves out the frozen core's polarisation at Zn. The calculation is scalar-relativistic, with no spin–orbit coupling, and so has no g shift and no orbital term. It has no vibrations either. Nuclear spins, moments and abundances are from EasySpin's table, after Stone (IAEA INDC(NDS)-0658 and 0650). For V and Zn the quadrupole moment is from Stone's later table (INDC(NDS)-0833).", "lab_check": "For transition-metal guests' own nuclei, the method missed its check against 28 measured couplings: HSE06's median error in a coupling's size was 39%, with 8 within 30%. DD-PBE0's was 39%, r²SCAN's 51% and PBEsol's 48%. Even the 16 d³ and d⁵ ions of V to Fe, which have little orbital moment, were all too small in size in HSE06, by 30 to 57%. The 5 d⁷ and d⁸ ions of Co, Ni and Cu, whose orbital term is left out, were all too large, by 15 to 216%. For nuclei other than transition-metal guests' own, the method passed its check against 73 measured couplings of 45 centres: HSE06's median error in a coupling's size was 7%, with 65 within 30%. DD-PBE0's was 7%, r²SCAN's 10% and PBEsol's 19%. HSE06's median error in 16 measured quadrupole couplings' sizes was 8%, and 58 of 71 centres had the point group of their source's model. Signs weren't checked, and many of the measured values were read from abstracts or from others' tables. Another 8 measured centres have no finished calculation.", "known_error": "In tests in HSE06 on a few centres, the largest coupling of the atom with the most spin changed by up to 7% in a cell twice as large (5 centres, in SiC, AlN, Si₃N₄ and HfO₂), by up to 3% with a higher cutoff and finer grids (9 centres), and by under 1% when relaxed further (10). In the first two of those tests, weaker couplings changed by up to 11% and 6%. All of those were at the Γ point. For five more centres in smaller cells of InGaZnO₄, In₂O₃ and ZnO, three of them at a mean-value point, the higher cutoff and finer grids changed none by over 4%. In narrower gaps the spin reaches further, and the errors are larger: for Se⁺ in Si, in PBEsol, 512 sites on a mesh changed the nearest Si's coupling by about 20%, and a weaker one by over a factor of two. Each PAW file was tested on a few small radicals or free ions, against all-electron X2C in PySCF in the same functional, with the coupling's operator by our own code. Each isotope below has VASP's error in a for the worst test with s-like spin, and for the worst with pure p or d spin, whose a comes from polarisation alone, where there was such a test. Those errors are percentages of the all-electron HSE06 value, and a positive one lies on the side away from zero. With p or d spin, much of r²SCAN's and PBEsol's difference from HSE06 in a is this error in the core's treatment, so b and the atoms' spins compare the functionals more fairly. The field gradients weren't tested in that way. Quadrupole couplings of B, Zn, Ga, Ge and In may be somewhat off. Searching 47 defects again, with three times the random moves, found a state that was over 0.1 eV lower at 5 of their 154 stable charges (3%), all in oxides.", "definitions": "Couplings are for H = S·A·I, with the state's whole spin S, and include the sign of the isotope's magnetic moment. The isotropic part a is the contact term. The axial part b is half of the dipolar principal value of largest size, so an axial tensor has a + 2b along its axis and a − b across it. At g = 2, 28.0 MHz splits a line by 1 mT. Vzz is the electric field gradient's principal value of largest size, and η is |Vxx − Vyy|/|Vzz|. In the methods other than HSE06, b and Vzz are from the principal values whose axes lie nearest to HSE06's. An atom's spin is the net spin, in electrons, of all the space that is nearer to it than to any other atom, so a vacancy's is shared among its neighbours. The parts by angular momentum are those within its PAW sphere, which misses much of a diffuse orbital and can take in some of a neighbour's. Places are in Å from the defect's middle. They and the axes are in the Cartesian frame of the primitive cell below. A small v is a vacancy.", "notes": ["In PBEsol and PBEsol on the mesh the electrons didn't converge, or VASP stopped with an error, so no values are given there.", "In DD-PBE0, HSE06 and r²SCAN VASP's core term at a nucleus of V was far from what its d spin would give, or differed too much between the methods, so that contact term isn't given.", "Spin lies in the d shell of V. Except in high-spin d⁵ and octahedral d³, the missing orbital term can change its couplings by up to a factor of three, or even their sign."], "structure_in_HSE06": {"in_words": "One V lies on a 4-fold site of Zn, with 4 O at 1.80 to 1.82 Å.", "atoms_as_element_x_y_z_spin": ["V 0.00 0.00 0.00 0.94", "O 0.00 -1.72 -0.51 0.00", "O -1.46 0.89 -0.57 0.01", "O 1.47 0.89 -0.57 0.01", "O 0.00 -0.01 1.82 0.02"]}, "spin_on_all_atoms_by_element": {"HSE06": {"O": 0.04, "V": 0.94, "Zn": 0.02}, "DD-PBE0": {"O": 0.04, "V": 0.94, "Zn": 0.02}, "r²SCAN": {"O": 0.04, "V": 0.94, "Zn": 0.02}}, "isotopes": {"⁵¹V": {"I": "7/2", "γ/2π_MHz/T": 11.213, "Q_barn": -0.052, "natural_abundance_percent": 99.75, "tests_on_radicals": {"with pure d spin": {"all_electron_a_in_HSE06_MHz": -278, "VASP's_error_percent": {"HSE06": 1, "PBEsol": 5}}}}, "¹⁷O": {"I": "5/2", "γ/2π_MHz/T": -5.774, "Q_barn": -0.0256, "natural_abundance_percent": 0.038, "tests_on_radicals": {"with s-like spin": {"all_electron_a_in_HSE06_MHz": -275, "VASP's_error_percent": {"HSE06": 3, "r²SCAN": 15, "PBEsol": 6}}, "with pure p spin": {"all_electron_a_in_HSE06_MHz": -58.8, "VASP's_error_percent": {"HSE06": 5, "r²SCAN": 69, "PBEsol": 19}}, "VASP's_error_in_b_in_HSE06_percent": 2}}, "⁶⁷Zn": {"I": "5/2", "γ/2π_MHz/T": 2.669, "Q_barn": 0.122, "natural_abundance_percent": 4.1, "tests_on_radicals": {"with s-like spin": {"all_electron_a_in_HSE06_MHz": 577, "VASP's_error_percent": {"HSE06": -2, "r²SCAN": -1, "PBEsol": 0}}, "VASP's_error_in_b_in_HSE06_percent": 3}}}, "about_the_shells": "No symmetry was imposed on the runs. The approximate point group has those of the crystal's operations that keep the nearby atoms within 0.07 Å (0.2 Å in a flexible network, if its bonds match), and the main spins and their couplings within 15%, in HSE06 or on a mesh if one was run. Spins and tensors are averaged over it, since the supercell and its k-point often have less symmetry than the defect. Where they split like nuclei by more than that, the group found is too low. A shell is the nuclei of one element that lie about as far from the defect's middle and whose principal values match within about 5% of the largest, by symmetry or by chance. Its values are their mean, and its place, neighbours and axis are those of one of them. Only the defect's own atoms, those with the most spin and the most strongly coupled are given, and none that lies nearly as close to the defect's image in the next cell. The values are for one frozen structure, whose spin can be gathered on fewer atoms than ESR finds. A real centre that hops or tunnels between like distortions shows their average, and one on another of the host's sites may differ.", "approximate_point_group": "Cs", "shells": [{"nucleus": "⁵¹V", "count": 1, "role": "the defect's own and the one with the most spin in HSE06", "place_Å": "0.00 0.00 0.00", "neighbours": "4 O at 1.80 to 1.82 Å", "spin_on_each_atom": {"HSE06": 0.944, "DD-PBE0": 0.94, "r²SCAN": 0.941}, "spin_in_its_sphere_in_HSE06": {"s": 0.006, "p": 0.004, "d": 0.937}, "axial_b_MHz": {"HSE06": -108, "DD-PBE0": -107, "r²SCAN": -97.4}, "axis_of_b_in_HSE06": "0.00 0.86 -0.52", "quadrupole_coupling_eQVzz/h_MHz": {"HSE06": -10.6, "DD-PBE0": -10.5, "r²SCAN": -9.46}, "η_in_HSE06": 0.11}, {"nucleus": "¹⁷O", "count": 1, "place_Å": "0.00 -0.01 1.82", "from_the_nearest_atom_with_the_most_spin_Å": 1.82, "neighbours": "1 V at 1.82 Å and 3 Zn at 2.10 Å", "spin_on_each_atom": {"HSE06": 0.016, "DD-PBE0": 0.017, "r²SCAN": 0.016}, "spin_in_its_sphere_in_HSE06": {"p": 0.003}, "isotropic_a_MHz": {"HSE06": 2.4, "DD-PBE0": 2.34, "r²SCAN": -0.16}, "core's_part_of_a_in_HSE06_MHz": 0.88, "axial_b_MHz": {"HSE06": -6.84, "DD-PBE0": -6.8, "r²SCAN": -6.52}, "principal_values_in_HSE06_MHz": [-11.3, 10.2, 8.25], "axis_of_b_in_HSE06": "1.00 0.00 0.00", "quadrupole_coupling_eQVzz/h_MHz": {"HSE06": 1.4, "DD-PBE0": 1.38, "r²SCAN": 1.28}, "η_in_HSE06": 0.36}, {"nucleus": "¹⁷O", "count": 2, "place_Å": "1.47 0.89 -0.57", "from_the_nearest_atom_with_the_most_spin_Å": 1.81, "neighbours": "1 V at 1.81 Å and 3 Zn at 2.09 to 2.13 Å", "spin_on_each_atom": {"HSE06": 0.01, "DD-PBE0": 0.011, "r²SCAN": 0.01}, "spin_in_its_sphere_in_HSE06": {"p": -0.003}, "isotropic_a_MHz": {"HSE06": 2.79, "DD-PBE0": 2.68, "r²SCAN": 0.5}, "core's_part_of_a_in_HSE06_MHz": -0.01, "axial_b_MHz": {"HSE06": -6.13, "DD-PBE0": -6.08, "r²SCAN": -5.86}, "principal_values_in_HSE06_MHz": [9.82, -9.47, 8.0], "axis_of_b_in_HSE06": "0.03 0.55 0.84", "quadrupole_coupling_eQVzz/h_MHz": {"HSE06": 1.3, "DD-PBE0": 1.28, "r²SCAN": 1.19}, "η_in_HSE06": 0.24}, {"nucleus": "¹⁷O", "count": 1, "place_Å": "0.00 -1.72 -0.51", "from_the_nearest_atom_with_the_most_spin_Å": 1.8, "neighbours": "1 V at 1.80 Å and 3 Zn at 2.10 to 2.17 Å", "spin_on_each_atom": {"HSE06": 0.002, "DD-PBE0": 0.003, "r²SCAN": 0.002}, "spin_in_its_sphere_in_HSE06": {"s": -0.001, "p": -0.008}, "isotropic_a_MHz": {"HSE06": 3.52, "DD-PBE0": 3.38, "r²SCAN": 1.74}, "core's_part_of_a_in_HSE06_MHz": -1.07, "axial_b_MHz": {"HSE06": -5.3, "DD-PBE0": -5.25, "r²SCAN": -5.09}, "principal_values_in_HSE06_MHz": [9.77, 7.87, -7.08], "axis_of_b_in_HSE06": "1.00 0.00 0.00", "quadrupole_coupling_eQVzz/h_MHz": {"HSE06": 0.85, "DD-PBE0": 0.83, "r²SCAN": 0.73}, "η_in_HSE06": 0.47}, {"nucleus": "⁶⁷Zn", "count": 2, "place_Å": "-1.61 2.89 0.05", "from_the_nearest_atom_with_the_most_spin_Å": 3.31, "neighbours": "4 O at 1.93 to 2.09 Å", "spin_on_each_atom": {"HSE06": 0.003, "DD-PBE0": 0.003, "r²SCAN": 0.004}, "spin_in_its_sphere_in_HSE06": {"s": 0.001, "p": 0.001}, "isotropic_a_MHz": {"HSE06": 4.55, "DD-PBE0": 4.75, "r²SCAN": 7.24}, "axial_b_MHz": {"HSE06": 0.35, "DD-PBE0": 0.36, "r²SCAN": 0.39}, "principal_values_in_HSE06_MHz": [5.25, 4.24, 4.16], "axis_of_b_in_HSE06": "-0.10 0.99 0.10", "quadrupole_coupling_eQVzz/h_MHz": {"HSE06": 18.2, "DD-PBE0": 18.2, "r²SCAN": 17.8}, "η_in_HSE06": 0.16}, {"nucleus": "⁶⁷Zn", "count": 4, "place_Å": "1.66 0.97 2.65", "from_the_nearest_atom_with_the_most_spin_Å": 3.28, "neighbours": "4 O at 1.94 to 2.10 Å", "spin_on_each_atom": {"HSE06": 0.002, "DD-PBE0": 0.002, "r²SCAN": 0.003}, "spin_in_its_sphere_in_HSE06": {"s": 0.001, "p": 0.001}, "isotropic_a_MHz": {"HSE06": 4.24, "DD-PBE0": 4.42, "r²SCAN": 6.79}, "axial_b_MHz": {"HSE06": 0.32, "DD-PBE0": 0.32, "r²SCAN": 0.33}, "principal_values_in_HSE06_MHz": [4.87, 3.98, 3.87], "axis_of_b_in_HSE06": "0.65 0.59 0.48", "quadrupole_coupling_eQVzz/h_MHz": {"HSE06": 18.7, "DD-PBE0": 18.7, "r²SCAN": 18.3}, "η_in_HSE06": 0.11}, {"nucleus": "⁶⁷Zn", "count": 2, "place_Å": "1.63 0.95 -2.67", "from_the_nearest_atom_with_the_most_spin_Å": 3.27, "neighbours": "4 O at 1.93 to 2.11 Å", "spin_on_each_atom": {"HSE06": 0.002, "DD-PBE0": 0.002, "r²SCAN": 0.003}, "spin_in_its_sphere_in_HSE06": {"s": 0.001, "p": 0.001}, "isotropic_a_MHz": {"HSE06": 3.83, "DD-PBE0": 3.98, "r²SCAN": 5.89}, "axial_b_MHz": {"HSE06": 0.33, "DD-PBE0": 0.34, "r²SCAN": 0.35}, "principal_values_in_HSE06_MHz": [4.49, 3.54, 3.45], "axis_of_b_in_HSE06": "-0.14 -0.17 0.97", "quadrupole_coupling_eQVzz/h_MHz": {"HSE06": 21.1, "DD-PBE0": 21.1, "r²SCAN": 20.6}, "η_in_HSE06": 0.16}, {"nucleus": "¹⁷O", "count": 2, "place_Å": "-1.60 2.80 2.00", "from_the_nearest_atom_with_the_most_spin_Å": 3.79, "neighbours": "4 Zn at 1.95 to 1.99 Å", "spin_on_each_atom": {"HSE06": 0.001, "DD-PBE0": 0.001, "r²SCAN": 0.001}, "isotropic_a_MHz": {"HSE06": -0.79, "DD-PBE0": -0.83, "r²SCAN": -1.32}, "core's_part_of_a_in_HSE06_MHz": 0.04, "axial_b_MHz": {"HSE06": -0.27, "DD-PBE0": -0.27, "r²SCAN": -0.26}, "principal_values_in_HSE06_MHz": [-1.32, -0.58, -0.48], "axis_of_b_in_HSE06": "-0.25 0.70 0.67", "quadrupole_coupling_eQVzz/h_MHz": {"HSE06": 0.36, "DD-PBE0": 0.36, "r²SCAN": 0.33}, "η_in_HSE06": 0.75}], "agreement_between_methods": {"about": "Each is against HSE06. The overlap is 1 − Σ|s − s′|/Σ(|s| + |s′|) over all atoms, and is 1 where their spins are the same. The counts and the mean are over the shells above that have a principal value of 5 MHz or more in HSE06, and the mean is of the changes' sizes, in the principal value whose axis lies nearest to that of HSE06's largest. DD-PBE0 has nearly HSE06's share of exact exchange in this host, so their agreement is little test.", "DD-PBE0": {"overlap_of_the_atoms'_spins": 1.0, "shells_with_the_same_sign_of_a": "4 of 4", "same_strongest_shell": true, "mean_change_in_the_largest_principal_value_percent": 2}, "r²SCAN": {"overlap_of_the_atoms'_spins": 0.99, "shells_with_the_same_sign_of_a": "3 of 4", "same_strongest_shell": true, "mean_change_in_the_largest_principal_value_percent": 25}}, "host_crystal": {"space_group": "P6_3mc", "primitive_cell_Å": ["3.2354 0.0000 0.0000", "-1.6177 2.8020 0.0000", "0.0000 0.0000 5.2115"], "supercell_matrix": [[2, 4, -1], [1, -3, -1], [-4, -3, -1]], "nearest_image_Å": 12.4}, "run_times": ["a rough start in PBEsol or PBEsol+U, an HSE06 relaxation, and the couplings in HSE06 and then in the three other methods, and in PBEsol on a mesh, in VASP (140 atoms): 10,430 s on 32 vCPUs (AMD EPYC)."]}